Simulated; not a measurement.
{"formula": "C12H32Br2NiO4S6", "space_group": "P-1", "property": "magnetic ground state among collinear orders", "method": {"name": "r²SCAN+rVV10", "program": "dft", "known_error": "On insulators without a U in our tests, it told rightly whether a magnet has a net moment or is an antiferromagnet in 124 of 135, missed measured ordered moments by 0.4 μB on average, and gave an order to 9 of 22 that really have none. Its competing phases and elements may have used any of our builds. Put on one zero, their energies agreed within 0.13 meV per atom in nine of ten, but about one magnetic run in fifty ended in another state."}, "notes": ["The moments are spins alone, and a site's is that within a sphere whose radius is about 0.4 of its atom's shortest bond.", "A label such as S1 counts that element's sites, in the structure's order.", "Without a U, the gap in r²SCAN+rVV10 of a compound with moments on an open d shell can be several times too narrow."], "caution": "Some of these results are doubtful; see the notes after them.", "values": {"magnetic_order": "antiferromagnetic", "kind_of_order_is_decided_in_this_method": true, "net_moment_μB_per_formula_unit": 0.0, "site_moments_μB": {"Ni": [1.36, -1.36], "S1": [0.05, -0.05], "S2": [0.05, -0.05], "S3": [0.05, -0.05]}, "list_of_orders": [{"order": "the ground state's order (spins opposed in all of the Ni–Ni pairs at 7.52 Å, all at 8.85 Å and all at 9.05 Å)", "energy_meV_per_magnetic_atom": -1.3}, {"order": "spins opposed in none of the Ni–Ni pairs at 7.52 Å, all at 8.85 Å and all at 9.05 Å", "energy_meV_per_magnetic_atom": -1.3}, {"order": "spins opposed in none of the Ni–Ni pairs at 7.52 Å, all at 8.85 Å and none at 9.05 Å", "energy_meV_per_magnetic_atom": -0.9}, {"order": "spins opposed in all of the Ni–Ni pairs at 7.52 Å, all at 8.85 Å and none at 9.05 Å", "energy_meV_per_magnetic_atom": -0.8}, {"order": "parallel spins", "energy_meV_per_magnetic_atom": 0}]}, "structure": {"cell": {"a": 7.515, "b": 8.846, "c": 9.045, "alpha": 94.29, "beta": 102.78, "gamma": 107.53}, "sites": [["Ni", "1a", 0, 0, 0], ["H", "2i", 0.0631, 0.2999, 0.3399], ["H", "2i", 0.0671, 0.6176, 0.3791], ["H", "2i", 0.1353, 0.5947, 0.851], ["H", "2i", 0.1695, 0.071, 0.482], ["H", "2i", 0.1802, 0.7799, 0.6592], ["H", "2i", 0.168, 0.9101, 0.3519], ["H", "2i", 0.2289, 0.5642, 0.4776], ["H", "2i", 0.2414, 0.4185, 0.2067], ["H", "2i", 0.2738, 0.503, 0.0423], ["H", "2i", 0.2906, 0.7901, 0.9394], ["H", "2i", 0.3543, 0.2717, 0.3533], ["H", "2i", 0.3852, 0.2879, 0.9465], ["H", "2i", 0.3629, 0.7509, 0.3029], ["H", "2i", 0.4334, 0.204, 0.7181], ["H", "2i", 0.4707, 0.1272, 0.3907], ["H", "2i", 0.5256, 0.3821, 0.1344], ["C", "2i", 0.0777, 0.7785, 0.7285], ["C", "2i", 0.1427, 0.7194, 0.8775], ["C", "2i", 0.1671, 0.0337, 0.3634], ["C", "2i", 0.2381, 0.3892, 0.0867], ["C", "2i", 0.3413, 0.1462, 0.3241], ["C", "2i", 0.3823, 0.3067, 0.0667], ["O", "2i", 0.2014, 0.6223, 0.3924], ["O", "2i", 0.4517, 0.8273, 0.2581], ["S", "2i", 0.0067, 0.7316, 0.0174], ["S", "2i", 0.0669, 0.981, 0.7581], ["S", "2i", 0.3369, 0.1087, 0.1219], ["Br", "2i", 0.2472, 0.3895, 0.6536]], "relaxed_in": "r²SCAN+rVV10", "starting_structure": "a measured one from the Crystallography Open Database"}, "ground_state": {"method": "r²SCAN+rVV10", "program": "dft", "energy_above_hull_meV_per_atom": 55}, "notes_on_the_results": {"notes": ["By their coarse meshes of k-points, the list's energies can be several meV off.", "Spins are opposed in all of the Ni–Ni pairs at 7.52 Å and in all at 8.85 Å. The spins form alternating (−1 1 1) layers, 5.5 Å apart. With its spins parallel, the net moment is 2.00 μB per formula unit, which counts the spin outside the spheres too. The spins lie 7.5 Å or more apart and hardly couple, so they would be paramagnetic at all but the lowest temperatures.", "This is the lowest state found from nine collinear starts. The list's distances and energies, per Ni, are from rougher runs with fewer k-points, on the structure relaxed from parallel spins. With the full k-points, and relaxed only where that promised a gain, this state lies 1.3 meV per Ni below parallel spins. Relaxing this order promised next to no gain, so its structure is the one to which the parallel start relaxed. The list leaves out further states, from −0.6 up.", "Other spin states of Ni were relaxed from the one that is given, of a net 2 μB per Ni, with any net moment held. They kept its symmetry, so another distortion could lower them. The state without spin polarisation lies 726 meV per Ni higher."]}}